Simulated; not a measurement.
{"formula": "Rb2Sn(IO3)6", "space_group": "R-3", "property": "Mössbauer parameters", "of": {"nucleus": "119Sn"}, "method": {"name": "r²SCAN", "program": "dft", "known_error": "In our tests its isomer shifts missed 27 measured ones by 0.12 mm/s on average, and its splittings were typically a quarter off, and too large for tin(II)."}, "notes": ["The parameters are for atoms at rest. Velocities are for the γ ray of 23.87 keV. The splitting has the sign of eQVzz, for the excited level's tabulated quadrupole moment Q of −132 mb (Stone, IAEA, INDC(NDS)-0833, 2021).", "The isomer shift is against CaSnO₃ or SnO₂, from the density at the nucleus by a straight line that is fitted to the measured shifts of 27 sites. How well it ranks similar crystals hasn't been tested.", "Spin–orbit coupling is left out, which can move the gradients at and beside Sn and I. In our tests it moved some heavy elements' by next to nothing, and Bi's in Bi₂Se₃ by over half.", "The remaining notes are on the crystal's structure and ground state.", "The gap in r²SCAN is typically 20 to 30% too narrow, by our tests."], "structure": {"cell": {"a": 11.523, "c": 11.563}, "sites": [["Rb", "6c", 0, 0, 0.334], ["Sn", "3a", 0, 0, 0], ["I", "18f", 0.0177, 0.4033, 0.7786], ["O", "18f", 0.043, 0.5733, 0.3588], ["O", "18f", 0.0637, 0.1589, 0.1116], ["O", "18f", 0.0669, 0.5433, 0.1223]], "relaxed_in": "r²SCAN", "starting_structure": "a calculated one from the Materials Cloud three-dimensional crystals database, as copied in the data set Massive Atomic Diversity"}, "values": {"sites": {"Sn": {"isomer_shift_mm_per_s": -0.01, "quadrupole_splitting_mm_per_s": 0.1, "Vzz_1e21_V_per_m2": -1.22, "asymmetry": 0, "Vzz_axis": "along c"}}}, "ground_state": {"method": "r²SCAN", "program": "dft", "energy_above_hull_meV_per_atom": 0, "magnetic_order": "none"}, "notes_on_the_results": {"notes": ["By Löwdin's projections, Sn's valence shell holds 0.80 s and 1.47 p electrons, of which the p orbital along the axis of Vzz holds 0.49 electrons, and the two across it 0.49 each on average. These counts move charge from anions to cations, so they compare only between sites with like neighbours, and to about 0.03 electron. In our tests an imbalance of under 0.2 electron followed the gradient poorly. In a few test crystals an s electron was worth about +3.6 mm/s of shift, and a p electron −0.4."]}, "run_times": {"this_property": ["r²SCAN single point with electric field gradients (27 atoms, 100 k-points): 10 s on 16 vCPUs (AMD EPYC).", "r²SCAN single point (27 atoms, 100 k-points): 15 s on 16 vCPUs (AMD EPYC).", "Together these used 6.7 vCPU-minutes."]}}